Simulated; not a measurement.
{"formula": "Cu2CdSnSe4", "space_group": "I-42m", "property": "core-level binding energy in X-ray photoemission", "of": {"line": "Cd 3d5/2"}, "method": {"name": "HSE06 without the valence electrons' spin–orbit coupling, with a core electron taken out of one atom in a supercell of 64 atoms, and the valence electrons relaxed (ΔSCF)", "program": "dft", "known_error": "In our tests without moments, this calculation in HSE06 put 15 measured lines of elements past Ti too low by 0.4 to 2.8 eV, so only differences between one element's crystals should be set against measurements."}, "notes": ["Counted from the valence band's top, an energy tells as much of that top as of the atom's charge, and a spectrum that is counted from the Fermi level would lie higher.", "The energies are the calculation's own, with no measured line to set their scale. In the supercell, the DFT code's search for a lower state of the electrons was off. Satellites, vibrations and surfaces are left out.", "The remaining notes are on the crystal's structure and ground state.", "r²SCAN puts Cu's and Ag's filled d levels too high, so such a compound's gap is typically 0.6 to 1.1 eV too narrow, and can close."], "caution": "Some of these results are doubtful; see the notes after them.", "structure": {"cell": {"a": 5.853, "c": 11.467}, "sites": [["Cu", "4d", 0, 0.5, 0.25], ["Cd", "2a", 0, 0, 0], ["Sn", "2b", 0, 0, 0.5], ["Se", "8i", 0.2441, 0.2441, 0.3595]], "relaxed_in": "r²SCAN", "starting_structure": "a measured one from the Crystallography Open Database"}, "values": {"binding_energy_from_the_valence_band_top_eV": null, "counted_from": "the valence band's top"}, "ground_state": {"method": "r²SCAN", "program": "dft", "energy_above_hull_meV_per_atom": 7, "magnetic_order": "none"}, "notes_on_the_results": {"notes": ["The hole leaves the supercell charged, and the permittivity with which that is corrected for couldn't be calculated. So the energies are too low, by up to about 1.5 eV in a supercell of the usual size, and aren't counted as this crystal's values. The range over the sites needs no such correction.", "These are the figures that aren't counted. Cd 402.33 eV.", "In HSE06 it has a gap of 0.6 eV on this calculation's k-points, where its ground state's own bands leave none. The zero is that of those few points."]}, "run_times": {"this_property": ["HSE06 single point (8 atoms, 128 k-points): 58 s on 16 vCPUs (AMD EPYC).", "HSE06 ΔSCF core-level binding energy from a ground state and a spin-polarised core-hole run (64 atoms, 9 k-points): 36 min on 32 vCPUs (AMD EPYC).", "r²SCAN single point, 2 runs (8 atoms): 11 s (72 k-points) and 14 s (128 k-points) on 4 vCPUs (AMD EPYC).", "r²SCAN ΔSCF core-level binding energy from a ground state and a spin-polarised core-hole run (64 atoms, 16 k-points): 5.2 min on 16 vCPUs (AMD EPYC).", "Together these used 21 vCPU-hours."]}}